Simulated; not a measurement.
{"formula": "BiSbTe3", "space_group": "R-3m", "property": "random alloy", "of": {"alloy": "(Bi1-xSbx)2Te3", "x": 0.5}, "method": {"name": "r²SCAN+rVV10 on a special quasirandom cell of 75 atoms, at 0 K and without the entropy of mixing; the gap is HSE06's without spin–orbit coupling, self-consistent on one k-point, plus what a dense mesh adds in the end members, and with degenerate band edges averaged", "program": "The DFT code, and icet 4.0 for the arrangement", "known_error": "In our tests on 56 compounds of Tl, Pb or Bi, HSE06 without spin–orbit coupling missed the measured gap by 0.5 eV on average, and was usually too wide; in 15 alloys, mostly of tetrahedral semiconductors, its bowing was 0.2 eV off on average."}, "notes": ["A point with no name holds a band edge of an end member, and in the alloy may lie on a valley's slope.", "The distances are means over each shared site's 6 nearest atoms.", "The formation energy is relative to rhombohedral Sb, rhombohedral Bi and trigonal Te.", "Coordinates of k are in the reciprocal axes of the conventional cell."], "values": {"band_gap_eV": 0.62, "band_gap_with_spin_orbit_eV": null, "gap_type": "direct", "valence_top_at": "Γ", "conduction_bottom_at": "Γ", "gaps_to_the_conduction_edge_at_other_points_eV": {"near k = (0, 0.07, 1.04)": 0.79, "zone-boundary point k = (0.5, 0, 0.5)": 0.9, "near k = (0.07, 0.07, 0)": 0.9, "near k = (0.23, 0, 0.8)": 1.0}, "bowing_at_this_x_eV": 0.12, "end_members_gaps_in_this_structure_eV": {"Bi2Te3": 0.86, "Sb2Te3": 0.43}, "mixing_energy_meV_per_atom": 1.6, "interaction_parameter_eV_per_shared_site": 0.016, "formation_energy_eV_per_atom": -0.201, "density_g_per_cm3": 6.98, "volume_Å3_per_atom": 33.95, "volume_above_vegards_law_percent": 0.0, "mean_nearest_neighbour_distances_Å": {"Bi–Te": 3.15, "Sb–Te": 3.1}}, "structure": {"cell": {"a": 4.341, "c": 31.209}, "sites": [[{"Bi": 0.5, "Sb": 0.5}, "6c", 0, 0, 0.3978], ["Te", "3a", 0, 0, 0], ["Te", "6c", 0, 0, 0.2143]], "relaxed_in": "r²SCAN+rVV10", "starting_structure": "one between the relaxed Bi2Te3 and Sb2Te3, both begun in the structure of Bi2Te3, which is a measured one from the Crystallography Open Database"}, "ground_state": {"method": "r²SCAN+rVV10", "program": "dft", "energy_above_hull_meV_per_atom": 2}, "notes_on_the_results": {"notes": ["The gap with spin–orbit coupling has no value, since the coupling may have inverted r²SCAN+rVV10's bands, whose gap is 0.46 eV without it. Taken as it stands, the coupling's change of −0.19 eV would give 0.43 eV.", "The structure is the supercell's average, in Bi2Te3's symmetry, and the atoms lie up to 0.12 Å from its sites. A learned potential took the relaxation's first steps, and DFT finished it.", "Another structure of this formula, one from the Materials Project in space group R3m, lies 6 meV per atom above the crystal."]}, "run_times": {"this_property": ["r²SCAN+rVV10 single point, 8 runs (5 atoms): from 10 s (100 k-points) to 22 s (64 k-points, spin-polarised) on 4 vCPUs, summing to 2.1 min.", "r²SCAN+rVV10 relaxation, 5 runs (5 atoms): from 28 s (64 k-points, 5 steps) to 67 s (121 k-points, 10 steps) on 4 vCPUs, summing to 4.2 min.", "r²SCAN+rVV10 relaxation, 3 runs: from 31 s (5 atoms, 338 k-points, 8 steps) to 44 min (75 atoms, 2×2×2 k-mesh, 9 steps) on 16 vCPUs (Intel Xeon), summing to 46 min.", "r²SCAN+rVV10 single point with band energies, 7 runs (5 atoms): from 8 s (144 k-points, bands at 23 k-points) to 20 s (144 k-points, bands at 94 k-points) on 4 vCPUs, summing to 88 s.", "r²SCAN+rVV10 single point with band energies (75 atoms, 1 k-point, bands at 13 k-points): 15 min on 16 vCPUs (Intel Xeon).", "r²SCAN+rVV10+SOC single point with band energies, 3 runs (5 atoms): from 28 s (100 k-points, bands at 6 k-points) to 61 s (15 k-points, bands at 7 k-points) on 4 vCPUs (Intel Xeon), summing to 2.5 min.", "r²SCAN+rVV10+SOC single point with band energies (5 atoms, 100 k-points, with a search for the band edges): 66 s on 16 vCPUs (Intel Xeon).", "r²SCAN+rVV10+SOC single point with band energies (75 atoms, 1 k-point, bands at 1 k-point): 10 min on 32 vCPUs (AMD EPYC).", "The learned potential PET-MAD, first guess at the structure, which DFT may not use (5 atoms): 10 s on 4 vCPUs (Intel Xeon).", "The learned potential PET-MAD, relaxations of the shaken end members, with the choice of their supercell (75 atoms): 55 s on 4 vCPUs (AMD EPYC).", "HSE06 single point with band energies, 4 runs (5 atoms, bands at 7 k-points): from 48 s (100 k-points) to 99 s (15 k-points) on 16 vCPUs, summing to 5.2 min.", "icet and the learned potential PET-MAD, search for a special quasirandom structure, and its relaxation to start DFT from (75 atoms): 34 s on 4 vCPUs (Intel Xeon).", "HSE06 single point with unfolded bands (75 atoms, 1 k-point, bands at 5 k-points): 22 min on 32 vCPUs (AMD EPYC).", "Together these used 36 vCPU-hours.", "Of these, the runs added for a random alloy's supercell used 36 vCPU-hours.", "Its runs, timed or not, include those on its pure end members."]}}